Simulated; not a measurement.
{"series": "A molecule breaks one of a surface atom's bonds (the etchant: NH₃; the proton's relay: none; the surface: β-Si₃N₄(0001) with 6.0 NH₂ and 6.0 NH per nm²; the site: 1; the atom's end groups at first: F; the kind of bond: one to the solid; the earlier steps' gas: HF)", "what_changes": "the number of earlier steps on that atom", "about": "These values are gathered from the members' own records, and the series may have further members that aren't given here. A pair of members is compared in the methods that have both. The methods disagree on it if two put it in opposite orders, each by more than any stated margin, and it's otherwise too close to tell if one is within that margin. Signs are counted likewise. A percentage is null where the mean size is within the margin. Agreement between methods doesn't show that they're right.", "quantities": [{"quantity": "the barrier from the lowest earlier minimum on the surface to the saddle, in eV", "methods_and_checks": ["Plane-wave PAW DFT on slabs in the DFT code, with no zero-point terms. A learned potential proposed the structures, r²SCAN+rVV10 converged them, and any other method is a single point on those. Where 17 saddles from the same search were set against experiments, mostly for small molecules on silicon and metals, r²SCAN+rVV10's energy from the gas was off by 0.38 eV on average (70% of their mean size), and too low in 16. Against seven measured activation energies of eliminations from silanes, halodisilanes and germanes in the gas, r²SCAN+rVV10 with zero-point terms was off by 0.18 eV on average (8%), and missed our mark on the changes between like reactions (0.28 eV off, or about 100% of their mean size). On those molecules ωB97M-V (7%) and CCSD(T) (5%) met our marks. The highest step of one atom's removal didn't predict the measured activation energies of eight whole etches of Si and SiO₂, and missed our mark. Three of those, all by halogens or their atoms, had a stage for which no path to a stable product was found, and the other five were off by 0.8 eV on average (about 80%). RPBE has no dispersion term, so can put a state that dispersion binds, as it does a large adsorbed molecule, far too high. The methods' agreement is therefore also counted without it. A value “on a cluster” is a hybrid's on the slab, corrected to the named method on a cluster that is cut from it, and so isn't independent of that hybrid's."], "members": [{"member": "1, (*N)₂SiF₂, bond to *N (a back bond)", "note": "Its own record lists a doubt. In its product the site's dative bond has parted too.", "r²SCAN+rVV10": 1.47, "CCSD(T) on a cluster": 1.56, "HSE06-D3(BJ)": 1.48, "rev-vdW-DF2": 1.45, "RPBE": 1.76, "ωB97M-V": 1.58}, {"member": "2, (*N)SiF₃, bond to *N (a back bond)", "note": "Its own record lists a doubt. It counts from a form of the surface 0.13 eV below the prepared one.", "r²SCAN+rVV10": 0.98, "CCSD(T) on a cluster": 1.1, "HSE06-D3(BJ)": 1.04, "rev-vdW-DF2": 0.94, "RPBE": 1.04, "ωB97M-V": 1.09}], "agreement": {"margin": 0.03, "all methods but CCSD(T) on a cluster and RPBE": {"on_each_member's_sign": {"agree": 2, "disagree": 0}, "on_each_pair's_order": {"agree": 1, "disagree": 0}}, "all methods": {"on_each_member's_sign": {"agree": 2, "disagree": 0}, "on_each_pair's_order": {"agree": 1, "disagree": 0}}, "HSE06-D3(BJ) against r²SCAN+rVV10": {"on_each_member's_sign": {"agree": 2, "disagree": 0}, "on_each_pair's_order": {"agree": 1, "disagree": 0}, "mean_difference": 0.035, "mean_absolute_difference_as_percent_of_the_mean_size": 2.9, "mean_absolute_difference_in_changes_between_members_as_percent_of_their_mean_size": 10.2}, "rev-vdW-DF2 against r²SCAN+rVV10": {"on_each_member's_sign": {"agree": 2, "disagree": 0}, "on_each_pair's_order": {"agree": 1, "disagree": 0}, "mean_difference": -0.03, "mean_absolute_difference_as_percent_of_the_mean_size": 2.4, "mean_absolute_difference_in_changes_between_members_as_percent_of_their_mean_size": 4.1}, "ωB97M-V against r²SCAN+rVV10": {"on_each_member's_sign": {"agree": 2, "disagree": 0}, "on_each_pair's_order": {"agree": 1, "disagree": 0}, "mean_difference": 0.11, "mean_absolute_difference_as_percent_of_the_mean_size": 9.0, "mean_absolute_difference_in_changes_between_members_as_percent_of_their_mean_size": 0.0}, "CCSD(T) on a cluster against r²SCAN+rVV10": {"on_each_member's_sign": {"agree": 2, "disagree": 0}, "on_each_pair's_order": {"agree": 1, "disagree": 0}, "mean_difference": 0.105, "mean_absolute_difference_as_percent_of_the_mean_size": 8.6, "mean_absolute_difference_in_changes_between_members_as_percent_of_their_mean_size": 6.1}, "RPBE against r²SCAN+rVV10": {"on_each_member's_sign": {"agree": 2, "disagree": 0}, "on_each_pair's_order": {"agree": 1, "disagree": 0}, "mean_difference": 0.175, "mean_absolute_difference_as_percent_of_the_mean_size": 14.3, "mean_absolute_difference_in_changes_between_members_as_percent_of_their_mean_size": 46.9}}}, {"quantity": "the largest rise on the whole way from the reactants to the products, any desorption included, in eV", "methods_and_checks": ["Plane-wave PAW DFT on slabs in the DFT code, with no zero-point terms. A learned potential proposed the structures, r²SCAN+rVV10 converged them, and any other method is a single point on those. Where 17 saddles from the same search were set against experiments, mostly for small molecules on silicon and metals, r²SCAN+rVV10's energy from the gas was off by 0.38 eV on average (70% of their mean size), and too low in 16. Against seven measured activation energies of eliminations from silanes, halodisilanes and germanes in the gas, r²SCAN+rVV10 with zero-point terms was off by 0.18 eV on average (8%), and missed our mark on the changes between like reactions (0.28 eV off, or about 100% of their mean size). On those molecules ωB97M-V (7%) and CCSD(T) (5%) met our marks. The highest step of one atom's removal didn't predict the measured activation energies of eight whole etches of Si and SiO₂, and missed our mark. Three of those, all by halogens or their atoms, had a stage for which no path to a stable product was found, and the other five were off by 0.8 eV on average (about 80%). RPBE has no dispersion term, so can put a state that dispersion binds, as it does a large adsorbed molecule, far too high. The methods' agreement is therefore also counted without it. A value “on a cluster” is a hybrid's on the slab, corrected to the named method on a cluster that is cut from it, and so isn't independent of that hybrid's."], "members": [{"member": "1, (*N)₂SiF₂, bond to *N (a back bond)", "note": "Its own record lists a doubt. In its product the site's dative bond has parted too.", "r²SCAN+rVV10": 1.47, "CCSD(T) on a cluster": 1.56, "HSE06-D3(BJ)": 1.48, "rev-vdW-DF2": 1.45, "RPBE": 1.76, "ωB97M-V": 1.58}, {"member": "2, (*N)SiF₃, bond to *N (a back bond)", "note": "Its own record lists a doubt. It counts from a form of the surface 0.13 eV below the prepared one.", "r²SCAN+rVV10": 0.98, "CCSD(T) on a cluster": 1.1, "HSE06-D3(BJ)": 1.04, "rev-vdW-DF2": 0.94, "RPBE": 1.04, "ωB97M-V": 1.09}], "agreement": {"margin": 0.03, "all methods but CCSD(T) on a cluster and RPBE": {"on_each_member's_sign": {"agree": 2, "disagree": 0}, "on_each_pair's_order": {"agree": 1, "disagree": 0}}, "all methods": {"on_each_member's_sign": {"agree": 2, "disagree": 0}, "on_each_pair's_order": {"agree": 1, "disagree": 0}}, "HSE06-D3(BJ) against r²SCAN+rVV10": {"on_each_member's_sign": {"agree": 2, "disagree": 0}, "on_each_pair's_order": {"agree": 1, "disagree": 0}, "mean_difference": 0.035, "mean_absolute_difference_as_percent_of_the_mean_size": 2.9, "mean_absolute_difference_in_changes_between_members_as_percent_of_their_mean_size": 10.2}, "rev-vdW-DF2 against r²SCAN+rVV10": {"on_each_member's_sign": {"agree": 2, "disagree": 0}, "on_each_pair's_order": {"agree": 1, "disagree": 0}, "mean_difference": -0.03, "mean_absolute_difference_as_percent_of_the_mean_size": 2.4, "mean_absolute_difference_in_changes_between_members_as_percent_of_their_mean_size": 4.1}, "ωB97M-V against r²SCAN+rVV10": {"on_each_member's_sign": {"agree": 2, "disagree": 0}, "on_each_pair's_order": {"agree": 1, "disagree": 0}, "mean_difference": 0.11, "mean_absolute_difference_as_percent_of_the_mean_size": 9.0, "mean_absolute_difference_in_changes_between_members_as_percent_of_their_mean_size": 0.0}, "CCSD(T) on a cluster against r²SCAN+rVV10": {"on_each_member's_sign": {"agree": 2, "disagree": 0}, "on_each_pair's_order": {"agree": 1, "disagree": 0}, "mean_difference": 0.105, "mean_absolute_difference_as_percent_of_the_mean_size": 8.6, "mean_absolute_difference_in_changes_between_members_as_percent_of_their_mean_size": 6.1}, "RPBE against r²SCAN+rVV10": {"on_each_member's_sign": {"agree": 2, "disagree": 0}, "on_each_pair's_order": {"agree": 1, "disagree": 0}, "mean_difference": 0.175, "mean_absolute_difference_as_percent_of_the_mean_size": 14.3, "mean_absolute_difference_in_changes_between_members_as_percent_of_their_mean_size": 46.9}}}, {"quantity": "the saddle's energy from the gas, in eV", "methods_and_checks": ["Plane-wave PAW DFT on slabs in the DFT code, with no zero-point terms. A learned potential proposed the structures, r²SCAN+rVV10 converged them, and any other method is a single point on those. Where 17 saddles from the same search were set against experiments, mostly for small molecules on silicon and metals, r²SCAN+rVV10's energy from the gas was off by 0.38 eV on average (70% of their mean size), and too low in 16. Against seven measured activation energies of eliminations from silanes, halodisilanes and germanes in the gas, r²SCAN+rVV10 with zero-point terms was off by 0.18 eV on average (8%), and missed our mark on the changes between like reactions (0.28 eV off, or about 100% of their mean size). On those molecules ωB97M-V (7%) and CCSD(T) (5%) met our marks. The highest step of one atom's removal didn't predict the measured activation energies of eight whole etches of Si and SiO₂, and missed our mark. Three of those, all by halogens or their atoms, had a stage for which no path to a stable product was found, and the other five were off by 0.8 eV on average (about 80%). RPBE has no dispersion term, so can put a state that dispersion binds, as it does a large adsorbed molecule, far too high. The methods' agreement is therefore also counted without it. A value “on a cluster” is a hybrid's on the slab, corrected to the named method on a cluster that is cut from it, and so isn't independent of that hybrid's."], "members": [{"member": "1, (*N)₂SiF₂, bond to *N (a back bond)", "note": "Its own record lists a doubt. In its product the site's dative bond has parted too.", "r²SCAN+rVV10": 1.03, "CCSD(T) on a cluster": 1.15, "HSE06-D3(BJ)": 1.06, "rev-vdW-DF2": 1.04, "RPBE": 1.66, "ωB97M-V": 1.16}, {"member": "2, (*N)SiF₃, bond to *N (a back bond)", "note": "Its own record lists a doubt. It counts from a form of the surface 0.13 eV below the prepared one.", "r²SCAN+rVV10": 0.52, "CCSD(T) on a cluster": 0.66, "HSE06-D3(BJ)": 0.57, "rev-vdW-DF2": 0.53, "RPBE": 0.99, "ωB97M-V": 0.66}], "agreement": {"margin": 0.03, "all methods but CCSD(T) on a cluster and RPBE": {"on_each_member's_sign": {"agree": 2, "disagree": 0}, "on_each_pair's_order": {"agree": 1, "disagree": 0}}, "all methods": {"on_each_member's_sign": {"agree": 2, "disagree": 0}, "on_each_pair's_order": {"agree": 1, "disagree": 0}}, "HSE06-D3(BJ) against r²SCAN+rVV10": {"on_each_member's_sign": {"agree": 2, "disagree": 0}, "on_each_pair's_order": {"agree": 1, "disagree": 0}, "mean_difference": 0.04, "mean_absolute_difference_as_percent_of_the_mean_size": 5.2, "mean_absolute_difference_in_changes_between_members_as_percent_of_their_mean_size": 3.9}, "rev-vdW-DF2 against r²SCAN+rVV10": {"on_each_member's_sign": {"agree": 2, "disagree": 0}, "on_each_pair's_order": {"agree": 1, "disagree": 0}, "mean_difference": 0.01, "mean_absolute_difference_as_percent_of_the_mean_size": 1.3, "mean_absolute_difference_in_changes_between_members_as_percent_of_their_mean_size": 0.0}, "ωB97M-V against r²SCAN+rVV10": {"on_each_member's_sign": {"agree": 2, "disagree": 0}, "on_each_pair's_order": {"agree": 1, "disagree": 0}, "mean_difference": 0.135, "mean_absolute_difference_as_percent_of_the_mean_size": 17.4, "mean_absolute_difference_in_changes_between_members_as_percent_of_their_mean_size": 2.0}, "CCSD(T) on a cluster against r²SCAN+rVV10": {"on_each_member's_sign": {"agree": 2, "disagree": 0}, "on_each_pair's_order": {"agree": 1, "disagree": 0}, "mean_difference": 0.13, "mean_absolute_difference_as_percent_of_the_mean_size": 16.8, "mean_absolute_difference_in_changes_between_members_as_percent_of_their_mean_size": 3.9}, "RPBE against r²SCAN+rVV10": {"on_each_member's_sign": {"agree": 2, "disagree": 0}, "on_each_pair's_order": {"agree": 1, "disagree": 0}, "mean_difference": 0.55, "mean_absolute_difference_as_percent_of_the_mean_size": 71.0, "mean_absolute_difference_in_changes_between_members_as_percent_of_their_mean_size": 31.4}}}, {"quantity": "the adsorption energy, in eV", "methods_and_checks": ["Plane-wave PAW DFT on slabs in the DFT code, with no zero-point terms. A learned potential proposed the structures, r²SCAN+rVV10 converged them, and any other method is a single point on those. Where 17 saddles from the same search were set against experiments, mostly for small molecules on silicon and metals, r²SCAN+rVV10's energy from the gas was off by 0.38 eV on average (70% of their mean size), and too low in 16. Against seven measured activation energies of eliminations from silanes, halodisilanes and germanes in the gas, r²SCAN+rVV10 with zero-point terms was off by 0.18 eV on average (8%), and missed our mark on the changes between like reactions (0.28 eV off, or about 100% of their mean size). On those molecules ωB97M-V (7%) and CCSD(T) (5%) met our marks. The highest step of one atom's removal didn't predict the measured activation energies of eight whole etches of Si and SiO₂, and missed our mark. Three of those, all by halogens or their atoms, had a stage for which no path to a stable product was found, and the other five were off by 0.8 eV on average (about 80%). RPBE has no dispersion term, so can put a state that dispersion binds, as it does a large adsorbed molecule, far too high. The methods' agreement is therefore also counted without it. A value “on a cluster” is a hybrid's on the slab, corrected to the named method on a cluster that is cut from it, and so isn't independent of that hybrid's."], "members": [{"member": "1, (*N)₂SiF₂, bond to *N (a back bond)", "note": "Its own record lists a doubt. In its product the site's dative bond has parted too.", "r²SCAN+rVV10": -0.44, "CCSD(T) on a cluster": -0.42, "HSE06-D3(BJ)": -0.43, "rev-vdW-DF2": -0.41, "RPBE": -0.1, "ωB97M-V": -0.42}, {"member": "2, (*N)SiF₃, bond to *N (a back bond)", "note": "Its own record lists a doubt. It counts from a form of the surface 0.13 eV below the prepared one.", "r²SCAN+rVV10": -0.46, "CCSD(T) on a cluster": -0.44, "HSE06-D3(BJ)": -0.46, "rev-vdW-DF2": -0.41, "RPBE": -0.06, "ωB97M-V": -0.43}], "agreement": {"margin": 0.03, "all methods but CCSD(T) on a cluster and RPBE": {"on_each_member's_sign": {"agree": 2, "disagree": 0}, "on_each_pair's_order": {"agree": 0, "disagree": 0, "too_close_to_tell": 1}}, "all methods": {"on_each_member's_sign": {"agree": 2, "disagree": 0}, "on_each_pair's_order": {"agree": 0, "disagree": 0, "too_close_to_tell": 1}}, "HSE06-D3(BJ) against r²SCAN+rVV10": {"on_each_member's_sign": {"agree": 2, "disagree": 0}, "on_each_pair's_order": {"agree": 0, "disagree": 0, "too_close_to_tell": 1}, "mean_difference": 0.005, "mean_absolute_difference_as_percent_of_the_mean_size": 1.1, "mean_absolute_difference_in_changes_between_members_as_percent_of_their_mean_size": null}, "rev-vdW-DF2 against r²SCAN+rVV10": {"on_each_member's_sign": {"agree": 2, "disagree": 0}, "on_each_pair's_order": {"agree": 0, "disagree": 0, "too_close_to_tell": 1}, "mean_difference": 0.04, "mean_absolute_difference_as_percent_of_the_mean_size": 8.9, "mean_absolute_difference_in_changes_between_members_as_percent_of_their_mean_size": null}, "ωB97M-V against r²SCAN+rVV10": {"on_each_member's_sign": {"agree": 2, "disagree": 0}, "on_each_pair's_order": {"agree": 0, "disagree": 0, "too_close_to_tell": 1}, "mean_difference": 0.025, "mean_absolute_difference_as_percent_of_the_mean_size": 5.6, "mean_absolute_difference_in_changes_between_members_as_percent_of_their_mean_size": null}, "CCSD(T) on a cluster against r²SCAN+rVV10": {"on_each_member's_sign": {"agree": 2, "disagree": 0}, "on_each_pair's_order": {"agree": 0, "disagree": 0, "too_close_to_tell": 1}, "mean_difference": 0.02, "mean_absolute_difference_as_percent_of_the_mean_size": 4.4, "mean_absolute_difference_in_changes_between_members_as_percent_of_their_mean_size": null}, "RPBE against r²SCAN+rVV10": {"on_each_member's_sign": {"agree": 2, "disagree": 0}, "on_each_pair's_order": {"agree": 0, "disagree": 0, "too_close_to_tell": 1}, "mean_difference": 0.37, "mean_absolute_difference_as_percent_of_the_mean_size": 82.2, "mean_absolute_difference_in_changes_between_members_as_percent_of_their_mean_size": null}}}, {"quantity": "the reaction energy, in eV", "methods_and_checks": ["Plane-wave PAW DFT on slabs in the DFT code, with no zero-point terms. A learned potential proposed the structures, r²SCAN+rVV10 converged them, and any other method is a single point on those. Where 17 saddles from the same search were set against experiments, mostly for small molecules on silicon and metals, r²SCAN+rVV10's energy from the gas was off by 0.38 eV on average (70% of their mean size), and too low in 16. Against seven measured activation energies of eliminations from silanes, halodisilanes and germanes in the gas, r²SCAN+rVV10 with zero-point terms was off by 0.18 eV on average (8%), and missed our mark on the changes between like reactions (0.28 eV off, or about 100% of their mean size). On those molecules ωB97M-V (7%) and CCSD(T) (5%) met our marks. The highest step of one atom's removal didn't predict the measured activation energies of eight whole etches of Si and SiO₂, and missed our mark. Three of those, all by halogens or their atoms, had a stage for which no path to a stable product was found, and the other five were off by 0.8 eV on average (about 80%). RPBE has no dispersion term, so can put a state that dispersion binds, as it does a large adsorbed molecule, far too high. The methods' agreement is therefore also counted without it. A value “on a cluster” is a hybrid's on the slab, corrected to the named method on a cluster that is cut from it, and so isn't independent of that hybrid's."], "members": [{"member": "1, (*N)₂SiF₂, bond to *N (a back bond)", "note": "Its own record lists a doubt. It's to the lowest product found. The path's own is -0.62 eV in r²SCAN+rVV10. The lowest product also has Si85–N99 parted, which its energy includes.", "r²SCAN+rVV10": -0.67, "CCSD(T) on a cluster": -0.7, "HSE06-D3(BJ)": -0.55, "rev-vdW-DF2": -0.59, "RPBE": -0.36, "ωB97M-V": -0.69}, {"member": "2, (*N)SiF₃, bond to *N (a back bond)", "note": "Its own record lists a doubt. It counts from a form of the surface 0.13 eV below the prepared one. It's to the lowest product found. The path's own is +0.33 eV in r²SCAN+rVV10. ", "r²SCAN+rVV10": 0.21, "CCSD(T) on a cluster": 0.16, "HSE06-D3(BJ)": 0.22, "rev-vdW-DF2": 0.12, "RPBE": -0.31, "ωB97M-V": 0.23}], "agreement": {"margin": 0.03, "all methods but CCSD(T) on a cluster and RPBE": {"on_each_member's_sign": {"agree": 2, "disagree": 0}, "on_each_pair's_order": {"agree": 1, "disagree": 0}}, "all methods": {"on_each_member's_sign": {"agree": 1, "disagree": 1}, "on_each_pair's_order": {"agree": 1, "disagree": 0}}, "HSE06-D3(BJ) against r²SCAN+rVV10": {"on_each_member's_sign": {"agree": 2, "disagree": 0}, "on_each_pair's_order": {"agree": 1, "disagree": 0}, "mean_difference": 0.065, "mean_absolute_difference_as_percent_of_the_mean_size": 14.8, "mean_absolute_difference_in_changes_between_members_as_percent_of_their_mean_size": 12.5}, "rev-vdW-DF2 against r²SCAN+rVV10": {"on_each_member's_sign": {"agree": 2, "disagree": 0}, "on_each_pair's_order": {"agree": 1, "disagree": 0}, "mean_difference": -0.005, "mean_absolute_difference_as_percent_of_the_mean_size": 19.3, "mean_absolute_difference_in_changes_between_members_as_percent_of_their_mean_size": 19.3}, "ωB97M-V against r²SCAN+rVV10": {"on_each_member's_sign": {"agree": 2, "disagree": 0}, "on_each_pair's_order": {"agree": 1, "disagree": 0}, "mean_difference": 0.0, "mean_absolute_difference_as_percent_of_the_mean_size": 4.5, "mean_absolute_difference_in_changes_between_members_as_percent_of_their_mean_size": 4.5}, "CCSD(T) on a cluster against r²SCAN+rVV10": {"on_each_member's_sign": {"agree": 2, "disagree": 0}, "on_each_pair's_order": {"agree": 1, "disagree": 0}, "mean_difference": -0.04, "mean_absolute_difference_as_percent_of_the_mean_size": 9.1, "mean_absolute_difference_in_changes_between_members_as_percent_of_their_mean_size": 2.3}, "RPBE against r²SCAN+rVV10": {"on_each_member's_sign": {"agree": 1, "disagree": 1}, "on_each_pair's_order": {"agree": 1, "disagree": 0}, "mean_difference": -0.105, "mean_absolute_difference_as_percent_of_the_mean_size": 94.3, "mean_absolute_difference_in_changes_between_members_as_percent_of_their_mean_size": 94.3}}}]}